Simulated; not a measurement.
{"formula": "Cs2CaCoCl6", "space_group": "Fm-3m", "property": "magnetic ground state among collinear orders", "method": {"name": "r²SCAN+U+rVV10 (U = 2.3 eV on Co)", "program": "dft", "known_error": "On oxides and halides with a U in our tests, it told rightly whether a magnet has a net moment or is an antiferromagnet in 158 of 184, missed measured ordered moments by 0.3 μB on average, and gave an order to 10 of 11 that really have none. Its competing phases and elements may have used any of our builds. Put on one zero, their energies agreed within 0.13 meV per atom in nine of ten, but about one magnetic run in fifty ended in another state."}, "notes": ["The moments are spins alone, and a site's is that within a sphere whose radius is about 0.4 of its atom's shortest bond.", "In our tests on five chlorides and bromides, the gap in r²SCAN with a U was up to 1.5 eV too narrow."], "caution": "Some of these results are doubtful; see the notes after them.", "structure": {"cell": {"a": 10.315}, "sites": [["Cs", "8c", 0.25, 0.25, 0.25], ["Ca", "4a", 0, 0, 0], ["Co", "4b", 0.5, 0.5, 0.5], ["Cl", "24e", 0.2614, 0, 0]], "relaxed_in": "r²SCAN+U+rVV10 (U = 2.3 eV on Co)", "starting_structure": "a calculated one from the Alexandria database"}, "values": {"magnetic_order": "antiferromagnetic", "kind_of_order_is_decided_in_this_method": true, "net_moment_μB_per_formula_unit": 0.0, "site_moments_μB": {"Co": [2.7, -2.7]}, "list_of_orders": [{"order": "the ground state's order (spins opposed in half of the Co–Co pairs at 7.29 Å)", "energy_meV_per_magnetic_atom": -1.5}, {"order": "spins opposed in 2/3 of the Co–Co pairs at 7.29 Å", "energy_meV_per_magnetic_atom": -0.2}, {"order": "parallel spins", "energy_meV_per_magnetic_atom": 0}, {"order": "no moments", "energy_meV_per_magnetic_atom": 2650}]}, "ground_state": {"method": "r²SCAN+U+rVV10", "program": "dft", "energy_above_hull_meV_per_atom": 9}, "notes_on_the_results": {"notes": ["By their coarse meshes of k-points, the list's energies can be several meV off.", "Spins are opposed in half of the Co–Co pairs at 7.29 Å and in all at 10.31 Å. The spins form alternating (1 1 −1) layers, 6.0 Å apart. In the usual cubic axes of the undistorted crystal, they are (111) layers. With its spins parallel, the net moment is 3.00 μB per formula unit, which counts the spin outside the spheres too. The spins lie 7.3 Å or more apart and hardly couple, so they would be paramagnetic at all but the lowest temperatures.", "This is the lowest state found from four collinear starts. The list's distances and energies, per Co, are from rougher runs with fewer k-points, on the structure relaxed from parallel spins. With the full k-points, and relaxed only where that promised a gain, this state lies 0.8 meV per Co below parallel spins. Relaxing this order promised next to no gain, so its structure is the one to which the parallel start relaxed. In the list, the state at +2650 is a metal.", "The electrons with a U may settle in several states, and this is the lowest that a search found in this cell. The orbitals with a U have less symmetry than the starting structure, and the atoms were free to follow. A run that starts from free atoms' orbitals, with high parallel spins, ends instead in a metal. That lies 118 meV per atom above the lowest state that a search of the orbitals finds, with both on a starting guess that a learned potential had relaxed and DFT hadn't."]}}